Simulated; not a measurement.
{"formula": "SrSnO3", "space_group": "Pnma", "property": "point defect", "of": {"defect": "Sn vacancy"}, "method": {"name": "HSE06 supercell at one k-point, with the atoms held where r²SCAN left them after a search in PBEsol, and corrected for its size", "program": "VASP 6.6.1, with our DFT code for the band gap and the permittivities, and pydefect 0.10.1 for the correction", "known_error": "This sort of defect wasn't checked systematically, but donors' levels deeper than 0.1 eV were 0.3 eV from measured ones on average, and anion vacancies' 0.5 eV; it binds localised holes less deeply than our study in r²SCAN, by up to 2 eV in the widest gaps."}, "notes": ["Charges from +4 to −4 were calculated, in a supercell of 80 atoms whose images lie 11.4 Å apart. There, at one mean-value k-point, away from Γ, VASP relaxed 83 defect structures with PBEsol, and then, with r²SCAN, the best at each charge that the defect held. A relaxation stops, often at its first step in the second functional, once it is predicted to gain under 4 meV more in the first or 8 meV in the second, and that gain is counted. One that runs out of steps may have up to 50 meV left. The size correction (after Kumagai and Oba) uses a static permittivity of 14.5 to 17.0 by axis.", "VASP then ran HSE06 on seven of the defect's structures and on the perfect cell, with the atoms held. Those are the states that were stable in r²SCAN or might become so, and the hybrid hasn't tested any other charge. The valence-band top is the perfect cell's highest level, moved by r²SCAN's step from its k-point to the true top, and the gap of 3.5 eV is HSE06's by our DFT code. These values leave out spin–orbit coupling, which hardly changes the ground state's gap.", "The remaining notes are on the crystal's structure and ground state.", "The gap in r²SCAN is typically 20 to 30% too narrow, by our tests."], "caution": "Some of these results are doubtful; see the notes after them.", "values": {"stable_charges": null, "transition_levels": null}, "structure": {"cell": {"a": 5.73, "b": 8.087, "c": 5.721}, "sites": [["Sr", "4c", 0.0268, 0.25, 0.4944], ["Sn", "4a", 0, 0, 0], ["O", "4c", 0.4865, 0.25, 0.5673], ["O", "8d", 0.2178, 0.5354, 0.7174]], "relaxed_in": "r²SCAN", "starting_structure": "a measured one from the Crystallography Open Database"}, "ground_state": {"method": "r²SCAN", "program": "our DFT code", "energy_above_hull_meV_per_atom": 0, "magnetic_order": "none"}, "notes_on_the_results": {"notes": ["Its levels in HSE06 aren't settled, since not every run finished soundly.", "Counting from the valence-band top, the study from r²SCAN's energies, in the same gap, has (+4/+2) unsettled at 0.67 eV; (+2/0) at 1.28 eV; (0/−3) unsettled at 1.77 eV; (−3/−4) at 2.13 eV. That study's energy at a charge of −3 isn't plain r²SCAN's, whose self-interaction tends to spread a carrier. The trapped hole's energy is taken from its orbital, as calculated in the same structure without that carrier. Not all of that study's levels are settled.", "These further numbers aren't settled. By HSE06's own states, at +4, +2, 0, −1, −3 and −4, (+4/+2) lies 0.45 eV above the valence-band top, (+2/0) lies 1.34 eV above the valence-band top, the metastable (−3/−4) lies 1.74 eV above the valence-band top and (0/−4) lies 1.63 eV below the conduction-band bottom."]}, "run_times": {"this_property": ["Our DFT code, r²SCAN single point (20 atoms, 36 k-points): 25 s on 4 vCPUs (Intel Xeon Platinum 8259CL).", "Our DFT code, HSE06 single point (20 atoms, 32 k-points): 49 s on 16 vCPUs (AMD EPYC).", "Our DFT code, r²SCAN single point with band energies (20 atoms, 64 k-points, bands at 4 k-points): 11 s on 16 vCPUs (AMD EPYC).", "Our DFT code, r²SCAN DFPT Γ-point phonons, permittivity and Born charges with their ground state (20 atoms, 72 k-points, further k-points of its own for the field's response): 73 s on 16 vCPUs (Intel Xeon).", "pydefect, finite-size charge corrections, 92 runs: 1 to 6 s each on 4 vCPUs, summing to 3.8 min.", "Its runs, timed or not, include those on the perfect crystal, and the semilocal search for the defect's structures."]}}